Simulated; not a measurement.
{"formula": "YZn2Ga", "space_group": "Amm2", "property": "relaxed structure and formation energy", "method": {"name": "r²SCAN", "program": "dft", "known_error": "On alloys and other crystals with few anions or none in our tests, it missed measured formation enthalpies by 0.05 eV per atom and volumes by 1.5% on average. Its competing phases and elements may have used any of our builds. Put on one zero, their energies agreed within 0.13 meV per atom in nine of ten, but about one magnetic run in fifty ended in another state."}, "notes": ["A learned potential took the relaxation's first steps, and DFT finished it. No distortion of lower symmetry was looked for, except any that an order of spins or orbitals brings, so the crystal may be unstable against one.", "The hull is built from a list of measured and predicted phases of these elements, in the same method. Most of those were relaxed by a learned potential and then loosely by DFT, which in a few left the potential's cell as it was.", "In our tests the cohesive energies of 22 transition metals missed by 0.4 eV per atom on average, and a compound carries its elements' errors in proportion.", "The states at the Fermi level are averaged over about 0.1 eV.", "A label such as Y1 counts that element's sites, in the structure's order.", "The formation energy is relative to hcp Y (ferromagnetic in r²SCAN, unlike the real metal; the moments lower that metal by about 40 meV per Y atom), hcp Zn and α-Ga.", "Our list of phases has no other structure of this formula, so none was compared."], "structure": {"cell": {"a": 6.511, "b": 4.394, "c": 10.172}, "sites": [["Y", "2a", 0, 0, 0], ["Y", "2b", 0.5, 0, 0.1916], ["Zn", "2a", 0, 0, 0.2953], ["Zn", "2b", 0.5, 0, 0.8939], ["Zn", "4c", 0.191, 0, 0.7198], ["Ga", "4c", 0.3031, 0, 0.4809]], "relaxed_in": "r²SCAN", "before_relaxation": {"source": "a calculated one from the Alexandria database", "space_group": "Amm2", "cell": {"a": 6.552, "b": 4.451, "c": 10.256}, "sites": [["Y", "2a", 0, 0, 0], ["Y", "2b", 0.5, 0, 0.1917], ["Zn", "2a", 0, 0, 0.2946], ["Zn", "2b", 0.5, 0, 0.8945], ["Zn", "4c", 0.1927, 0, 0.72], ["Ga", "4c", 0.302, 0, 0.4798]]}}, "values": {"formation_energy_eV_per_atom": -0.494, "energy_above_hull_meV_per_atom": 53, "cohesive_energy_eV_per_atom": 2.97, "band_gap_eV": 0.0, "states_at_fermi_level_per_eV_per_atom": 0.31, "unenhanced_sommerfeld_coefficient_mJ_per_K2_per_mol_of_atoms": 0.73, "density_g_per_cm3": 6.61, "volume_Å3_per_atom": 18.19, "magnetic_order": "none", "dimensions_of_bonding": 3, "is_polar": true, "nearest_neighbours_Å": {"Zn–Zn": 2.49, "Zn–Ga": 2.54, "Y–Ga": 2.96, "Y–Zn": 2.99}, "neighbours": {"Y1": "4 Ga at 2.96 Å and 11 Zn at 3.00 to 3.43 Å", "Y2": "9 Zn (7 at 2.99 to 3.03 and 2 at 3.42 Å) and 6 Ga (2 at 3.21 and 4 at 3.33 Å)", "Zn1": "4 Zn at 2.64 Å, 2 Ga at 2.73 Å and 5 Y (1 at 3.00, 2 at 3.03 and 2 at 3.42 Å)", "Zn2": "2 Zn at 2.68 Å, 4 Ga at 2.69 Å and 5 Y (2 at 3.01, 1 at 3.03 and 2 at 3.43 Å)", "Zn3": "4 Zn (1 at 2.49, 2 at 2.64 and 1 at 2.68 Å), 1 Ga at 2.54 Å and 5 Y (2 at 2.99, 1 at 3.11 and 2 at 3.37 Å)", "Ga": "4 Zn (1 at 2.54, 2 at 2.69 and 1 at 2.73 Å), 1 Ga at 2.56 Å and 5 Y (2 at 2.96, 1 at 3.21 and 2 at 3.33 Å)"}, "shortest_distances_of_other_pairs_Å": {"Y–Y": 3.79}, "lowest_mixture_of_other_formulas": [{"formula": "YZnGa", "space_group": "P6_3mc", "share_of_atoms": 0.397, "formation_energy_eV_per_atom": -0.677, "structure_is_by_analogy": true}, {"formula": "Y3Zn4Ga4", "space_group": "Immm", "share_of_atoms": 0.324, "formation_energy_eV_per_atom": -0.614, "structure_is_by_analogy": true}, {"formula": "Y2Zn17", "space_group": "R-3m", "share_of_atoms": 0.279, "formation_energy_eV_per_atom": -0.283, "structure_is_from": "the Materials Project"}], "energy_above_that_mixture_meV_per_atom": 53}, "notes_on_the_results": {"notes": ["No lower state came from starting with parallel or opposed spins."]}, "run_times": {"relaxation_and_ground_state": ["The learned potential PET-MAD, first guess at the structure, which DFT may not use (8 atoms): 17 s on 4 vCPUs (AMD EPYC).", "r²SCAN single point, 8 runs (8 atoms): from 11 s (240 k-points, light settings) to 28 s (600 k-points) on 4 vCPUs (AMD EPYC), summing to 2.6 min.", "r²SCAN single point, 4 runs (16 atoms, spin-polarised, light settings): from 10 s (120 k-points) to 19 s (160 k-points) on 16 vCPUs (AMD EPYC), summing to 60 s.", "r²SCAN relaxation (8 atoms, 300 k-points, 5 steps): 12 s on 16 vCPUs (AMD EPYC).", "r²SCAN single point with band energies (8 atoms, 288 k-points, bands at 262 k-points): 14 s on 16 vCPUs (AMD EPYC).", "Together these used 34 vCPU-minutes."]}}